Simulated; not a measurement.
{"formula": "Sc2CoZn", "space_group": "Fm-3m", "property": "magnetic ground state among collinear orders", "method": {"name": "r²SCAN", "program": "dft", "known_error": "On metals of V to Ni other than oxides and halides in our tests, it told rightly whether a magnet has a net moment or is an antiferromagnet in 82 of 96, made strong magnets' net moments 14% too large on average, and gave moments to 13 of 22 that have no magnetic order. Its competing phases and elements may have used any of our builds. Put on one zero, their energies agreed within 0.13 meV per atom in nine of ten, but about one magnetic run in fifty ended in another state."}, "notes": ["The moments are spins alone, and a site's is that within a sphere whose radius is about 0.4 of its atom's shortest bond.", "The polarisation is averaged over about 0.1 eV.", "Moments that are too large can reverse the polarisation's sign, as they do in iron.", "r²SCAN puts the magnetic metals Cr, Fe and Co too low in energy beside many of their compounds, so one that has been made can seem unstable, most of all where that element is among its competing phases.", "In our tests r²SCAN made most magnetic metals' net moments too large, a few by over half. A weak moment can be several times too large, and even a large one may not be real."], "caution": "Some of these results are doubtful; see the notes after them.", "values": {"magnetic_order": "ferromagnetic", "kind_of_order_is_decided_in_this_method": true, "net_moment_μB_per_formula_unit": 0.54, "magnetisation_T": 0.092, "site_moments_μB": {"Sc": -0.23, "Co": 1.5, "Zn": -0.06}, "spin_polarisation_at_fermi_level_percent": 21, "list_of_orders": [{"order": "parallel spins", "energy_meV_per_magnetic_atom": 0}, {"order": "spins opposed in half of the Co–Co pairs at 4.59 Å and all at 6.49 Å", "energy_meV_per_magnetic_atom": 22}, {"order": "spins opposed in 1/4 of the Co–Co pairs at 4.59 Å and half at 6.49 Å", "energy_meV_per_magnetic_atom": 28}, {"order": "spins opposed in 2/3 of the Co–Co pairs at 4.59 Å and 1/3 at 6.49 Å", "energy_meV_per_magnetic_atom": 54}]}, "structure": {"cell": {"a": 6.495}, "sites": [["Sc", "8c", 0.25, 0.25, 0.25], ["Co", "4a", 0, 0, 0], ["Zn", "4b", 0.5, 0.5, 0.5]], "relaxed_in": "r²SCAN", "starting_structure": "a calculated one from the Alexandria database"}, "ground_state": {"method": "r²SCAN", "program": "dft", "energy_above_hull_meV_per_atom": 48}, "notes_on_the_results": {"notes": ["By their coarse meshes of k-points, the list's energies can be several meV off.", "The crystal lies 48 meV per atom above another structure of this formula, one from Alexandria in space group P4/mmm.", "This is the lowest state found from six collinear starts. The list's distances and energies, per Co, are from rougher runs with fewer k-points, on the structure relaxed from parallel spins. With the full k-points, and relaxed only where that promised a gain, the best other state lies 28 meV per Co higher. The list leaves out further states, from +61 up."]}}